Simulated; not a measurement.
{"material": "amorphous Sn₄₄In₃₉Ga₁₇ oxide", "nominal_atomic_percent": {"Ga": 6.25, "In": 14.34, "O": 63.24, "Sn": 16.18}, "how_its_cells_were_made": "The learned potential PET-MAD-S 1.6 cooled 6 melts of about 99 atoms (starting temperature 3200 to 4000 K) at 71 to 89 K/ps, with its pressure corrected to DFT's, to 45% of their starting temperature, and then to 300 K in a few ps. VASP, in r²SCAN+rVV10 without spin, then relaxed each glass's atoms and volume at 0 K. Springs kept the hot anions from pairing. So fast a quench leaves more disorder than a real glass has, and the composition may really crystallise or unmix.", "cells": 6, "density": {"method": "The volume that VASP's r²SCAN+rVV10 gave after the learned potential's quench.", "known_error": "It was 4% from the measured density (root mean square) in 45 oxide glasses and dense films.", "g_per_cm3": 6.44}, "thermal_conductivity": {"method": "Calculated by the harmonic theory of Allen and Feldman, in r²SCAN+rVV10 without spin, by our plane-wave PAW DFT code. That relaxed each cell's atoms again at its volume, to 0.003 eV/Å, and found its force constants by perturbation theory, at 500 eV and Γ. They were interpolated to 4×4×4 wavevectors, with the long-ranged forces of the Born charges. A mode's diffusivity sums its couplings to the others by the heat flux, and we gave that sum's delta function a Gaussian's standard deviation of 1 to 1.1 meV, which is four spacings of the lower half of the modes. The modes have Bose–Einstein statistics, and the structure is frozen at every temperature. Anharmonicity, the long free paths of sound waves, any electrons' heat and a film's interfaces are left out.", "known_error": "It usually reads low, and it failed its check on films. For about 55 bulk oxide glasses at room temperature, it gave a median 0.8 of the measured value, and 0.65 to 1.1 for eight in ten. About a quarter of those were measured as diffusivities, which we multiplied by our own heat capacities. For 19 oxide and nitride films the median was 0.8 too, but that range was 0.5 to 1.6, and it predicted the changes between one laboratory's films no better than assuming none. In–Zn and In–Ga–Zn oxides read 0.45 to 0.75, and no oxide of Hf or Zr could be checked. Other temperatures are nearly unchecked, and the cold values can be much lower still, as Si₃N₄'s was at 100 K.", "numerical_tests": "In tests on three to fourteen oxide cells each, other k-points, a higher cutoff or HSE06 moved the value at 300 K by under 2%. Twice the atoms moved Al₂O₃'s by 2%, and SiO₂'s by −1 ± 8%. VASP's force constants, with our own sum, agreed within 3% in two cells.", "at_300_k_w_per_m_k": 0.778, "its_standard_error_over_the_cells": 0.01, "by_cell_at_300_k_w_per_m_k": {"1": 0.75, "2": 0.739, "3": 0.752, "4": 0.808, "5": 0.812, "6": 0.805}, "thermal_diffusivity_at_300_k_mm2_per_s": 0.317, "by_temperature_w_per_m_k": {"100 K": 0.431, "150 K": 0.569, "200 K": 0.664, "250 K": 0.731, "300 K": 0.778, "400 K": 0.835, "500 K": 0.867, "600 K": 0.885}}, "minimum_thermal_conductivity": {"method": "Cahill and Pohl's formula, for comparison, with the speeds of sound from Voigt's averages of VASP's r²SCAN+rVV10 elastic constants. For those a learned potential proposed how the ions follow a strain.", "known_error": "For about 75 oxides and nitrides, the value at 300 K was a median 1.0 times the measured one, and 0.7 to 1.6 for eight in ten. Such cells' Young's moduli average about a fifth under the measured ones, so the speeds are probably a tenth low.", "longitudinal_and_transverse_speeds_km_per_s": [5.13, 2.65], "at_300_k_w_per_m_k": 0.94, "at_high_temperature_w_per_m_k": 1.1}, "thermodynamics": {"method": "Our harmonic sums over the same r²SCAN+rVV10 modes of our DFT code, at constant volume.", "known_error": "They weren't checked against measurements. They leave out anharmonicity, expansion, the glass transition and the configurational entropy.", "heat_capacity_j_per_g_k": {"100 K": 0.164, "150 K": 0.242, "200 K": 0.302, "250 K": 0.348, "300 K": 0.38, "400 K": 0.422, "500 K": 0.446, "600 K": 0.46}, "vibrational_entropy_at_300_k_j_per_k_and_mole_of_atoms": 20.6, "zero_point_energy_mev_per_atom": 66.2}, "vibrations": {"method": "Our sums over the same harmonic r²SCAN+rVV10 modes and Allen–Feldman diffusivities of our DFT code, with the cells pooled. A participation ratio is 1 where all atoms share a mode's energy equally.", "known_error": "They weren't checked against measurements. In four cells of various glasses, VASP's wavenumbers agreed within about 5 cm⁻¹ (root mean square). So small a cell describes the lowest band poorly, and overstates a localised mode's participation ratio.", "columns": ["per cent of the modes", "their mean diffusivity in mm²/s", "per cent of the conductivity at 300 K", "their mean participation ratio at Γ", "per cent of the infrared intensity at Γ, by the Born charges of every cell"], "by_wavenumber_per_cm": {"0 to 50": [1.7, 0.857, 6.1, 0.2, 0.2], "50 to 100": [8.0, 0.502, 16.3, 0.27, 1.1], "100 to 150": [11.0, 0.427, 18.7, 0.31, 2.1], "150 to 200": [9.6, 0.383, 14.4, 0.37, 4.0], "200 to 250": [9.2, 0.296, 10.2, 0.39, 5.6], "250 to 300": [8.0, 0.233, 6.6, 0.37, 8.4], "300 to 350": [6.6, 0.201, 4.5, 0.32, 8.2], "350 to 400": [5.4, 0.208, 3.6, 0.24, 10.2], "400 to 450": [5.9, 0.227, 3.9, 0.24, 12.8], "450 to 500": [6.4, 0.256, 4.5, 0.26, 13.0], "500 to 550": [5.8, 0.254, 3.7, 0.25, 10.4], "550 to 600": [5.7, 0.231, 3.0, 0.23, 7.6], "600 to 650": [5.2, 0.201, 2.1, 0.2, 5.9], "650 to 700": [4.4, 0.168, 1.4, 0.16, 4.6], "700 to 750": [4.3, 0.12, 0.9, 0.12, 3.5], "750 to 800": [2.1, 0.055, 0.2, 0.06, 1.7], "800 to 850": [0.7, 0.026, 0.0, 0.03, 0.8]}}, "dielectric_response": {"method": "Perturbation theory in r²SCAN+rVV10 by our DFT code, on a shifted 2×2×2 mesh, with the ions' part from the harmonic modes at Γ. One soft mode can dominate that part in a cell, so these are medians over every cell.", "known_error": "These weren't themselves checked against measurements. In 356 oxide cells both constants were a median 2% above those of a method in VASP, whose static constant erred by about 25% against measured oxides. That one was 1.6 to 1.8 times too high for five of nine films with much La or Zr, and only 0.4 to 0.6 of the four highest measured constants, those of Nb₂O₅, SrTa₂O₆, LaLuO₃ and a bismuth borate.", "electronic_dielectric_constant": 4.21, "static_dielectric_constant": 14.5, "mean_born_charges_e": {"Ga": 3.0, "In": 3.32, "O": -2.08, "Sn": 4.03}}, "run_times": ["r²SCAN+rVV10 relaxation, perturbation theory with a field and Allen–Feldman sums in our DFT code, 6 runs (98 to 103 atoms): 566 to 846 s each on 16 vCPUs (AMD EPYC)."]}